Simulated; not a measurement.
{"formula": "Cu2HgSiTe3Se", "space_group": "Cm", "property": "self-trapping of a carrier as a small polaron", "of": {"carrier": "electron"}, "method": {"name": "r²SCAN+rVV10 supercell at one k-point, searched from several distortions in PBEsol, with the carrier's self-interaction avoided by taking its energy from an orbital of the distorted, neutral cell and its forces from a run with a twentieth of it", "program": "VASP 6.6.1, with our DFT code for the permittivities", "known_error": "In 34 cases in oxides and halides, of which only three were free holes, it agreed with measurement on whether a carrier traps itself."}, "notes": ["A starting distortion around a single atom was calculated for Hg and Cu, and for no other element.", "Only a few of the crystal's bonds and sites were distorted, so a trap elsewhere isn't ruled out.", "The values leave out spin–orbit coupling.", "The remaining notes are on the crystal's structure and ground state.", "r²SCAN+rVV10 puts Cu's and Ag's filled d levels too high, so such a compound's gap is typically 0.6 to 1.1 eV too narrow, and can close.", "With spin–orbit coupling a gap in r²SCAN+rVV10 is usually too narrow, so it needn't be nearer the real one than the gap without."], "values": {"trapping_energy_eV": 0.0}, "structure": {"cell": {"a": 8.51, "b": 8.543, "c": 7.121, "beta": 126.05}, "sites": [["Cu", "4b", 0, 0.2365, 0], ["Hg", "2a", 0.5011, 0, 0.4891], ["Si", "2a", 0.0069, 0, 0.4757], ["Te", "2a", 0.6368, 0, 0.2091], ["Te", "4b", 0.1328, 0.2275, 0.7585], ["Se", "2a", 0.0989, 0, 0.2275]], "relaxed_in": "r²SCAN+rVV10", "starting_structure": "a calculated one from the Open Quantum Materials Database"}, "ground_state": {"method": "r²SCAN+rVV10", "program": "our DFT code", "energy_above_hull_meV_per_atom": 23, "magnetic_order": "none"}, "notes_on_the_results": {"notes": ["The supercell has 48 atoms, and its images lie 11.1 Å apart. In that cell, at one mean-value k-point, away from Γ, VASP relaxed two starting distortions with PBEsol, in which none bound the electron, and then the likeliest of them with r²SCAN+rVV10. In r²SCAN+rVV10, at that k-point, the undistorted cell's lowest empty orbital is 40% on Hg, 37% on Te, 8% on Si, 8% on Se and 6% on Cu, counting only what lies within spheres about the atoms, which would miss much of it if it is s-like.", "No self-trapped electron was found. From the likeliest starting structure it spread too far to count as localised in both functionals, even when the forces that it exerts on the atoms were artificially increased. So the trapping energy is given as 0. A large polaron, wider than the cell, isn't ruled out."]}, "run_times": {"this_property": ["Our DFT code, r²SCAN single point, 2 runs (8 atoms): 12 s (48 k-points) and 28 s (200 k-points) on 4 vCPUs (AMD EPYC).", "Our DFT code, r²SCAN single point with band energies (8 atoms, 5×5×5 k-mesh, bands at 172 k-points): 15 s on 16 vCPUs (AMD EPYC).", "Our DFT code, r²SCAN single point with band energies, 2 runs (8 atoms, 5×5×5 k-mesh): 20 s (bands at 10 k-points) and 20 s (bands at 5 k-points) on 4 vCPUs (AMD EPYC).", "Our DFT code, r²SCAN DFPT permittivity and Born charges with their ground state (8 atoms, 45 k-points): 13 min on 4 vCPUs (Intel Xeon 6975P-C).", "Our DFT code, r²SCAN DFPT Γ-point phonons with their ground state (8 atoms, 45 k-points): 39 min on 4 vCPUs (AMD EPYC 9R45)."]}}